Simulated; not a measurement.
{"material": "amorphous SiO₂/largely crystalline HfO₂ with an oxide layer of 75% Mo and 25% La", "family": "dipole layers between amorphous silica and largely crystalline hafnia", "design": {"dopant": "Mo", "codopant": "La", "share": 25}, "added_cations_1e14_per_cm2": {"La": 1.81, "Mo": 5.44}, "method": "Learned potentials made this structure. NEP89 quenched the two films, and PET-MAD relaxed them, and then, with every mass set to 25 u, melted the middle of the stack at 5000 K, held it at 3200 K for 4.5 ps, cooled it to 1400 K in 9 ps and then to 100 K, and relaxed it. r²SCAN at 500 eV (PAW, Γ point, dipole correction) then relaxed it for up to 12 steps, towards 0.12 eV/Å. Atoms tagged 0 stayed where the potentials put them, and those tagged 2 moved as one body. The undoped stacks' and crystalline oxides' values were calculated beforehand in the DFT code, with the same PAW files. A threshold shift is the vacuum step of a blank, which is the same stack with a layer of HfO₂, less this stack's.", "check_against_measurements": "This method missed its check: for six elements, differences between mean shifts were 0.32 V off, where 0.25 was allowed and predicting no change gives 0.44. That supports a large change's direction, and not its size. The other quantities are unchecked. No measured shift was compared for Mo.", "limits": "There is no silicon channel, gate metal or fixed charge, and the layer was put at the interface by hand. The potentials have no explicit long-range electrostatics. PET-MAD's energies favour large dipoles more than r²SCAN's do, so it probably exaggerates differences between layers. The slab's free faces can set its gap. The melt's height is fixed by an assumed volume for each oxide, which the added thickness mostly repeats.", "note": "This is one small glass. Its step scatters from glass to glass by 0.6 to 1.2 V, depending on the layer, so only the mean of many is a prediction. A state's shares are as the DFT code divides it among the atoms, and another division would give other shares.", "zero_of_the_shifts": "The blank only adds HfO₂ to HfO₂, which should shift nothing, yet its vacuum step lies 0.26 ± 0.05 V from that of the stack with no layer, for an unknown cause. So the zero of these shifts is unsure by about that much, and those from the blank were mostly more negative than the measured ones.", "threshold_shift_of_all_cells_V": {"mean": -0.326, "standard_error": 0.084, "cells": 125, "mean_from_the_stack_with_no_layer": -0.053}, "r2SCAN": {"vacuum_step_hafnia_less_silica_eV": 0.398, "slab_gap_eV": 1.587, "highest_filled_state_shares": {"O": 0.96, "Si": 0.0, "Hf": 0.04, "Mo": 0.0, "La": 0.0}, "lowest_empty_state_shares": {"O": 0.4, "Si": 0.01, "Hf": 0.01, "Mo": 0.58, "La": 0.0}, "threshold_shift_V": -2.784, "largest_force_left_eV_per_angstrom": 0.384, "dopants": {"La": {"effective_coordination_number": 5.94, "oxygen_bond_angstrom": 2.439, "share_of_its_oxygens_on_Si": 0.29, "share_of_its_oxygens_on_Hf": 0.36}, "Mo": {"effective_coordination_number": 3.6, "oxygen_bond_angstrom": 1.764, "share_of_its_oxygens_on_Si": 0.18, "share_of_its_oxygens_on_Hf": 0.27}}, "Si_O_Si_bridges": 43, "oxygens_on_one_Si": 10, "O_O_bonds": 0}, "structure_from_the_learned_potentials": {"cell_angstrom": [10.5, 10.5, 31.0], "elements": "O Si Si Si O O O Si O O O Si Si O Si O Si Si Si O Si O O Si O O O Si Si O O O O O Si O O Si O O Si O O O O Si O O Si O O O O Si O Si O O O Si Si O O Si O O O O O O O O Hf O O Hf O O O O Hf O O Hf Hf O Hf O O O Hf O Hf O O O O O Hf O Hf O O O Hf O O Hf O O Hf Hf O O Hf O O O O Hf Hf O O O O Hf O Hf O O Hf O O O Hf O O O Hf O Hf O O Hf O O O O O Mo Mo O O O Mo O O O O O La Mo O O Mo O O La Mo O O O O", "tags": "11100011111001000110111001011001110001011000001100101011000001110010000121212211121221122211111221212111221211112122221122111122221211222222112111111111111111111111111111111", "positions_angstrom": [[2.832, 1.713, 11.699], [4.419, 4.563, 11.618], [6.422, 7.332, 9.466], [1.159, 3.825, 6.27], [6.919, 7.622, 6.286], [6.469, 1.469, 6.508], [10.337, 4.154, 10.211], [10.078, 4.229, 11.788], [9.252, 0.214, 12.858], [7.212, 8.889, 13.712], [3.862, 9.709, 11.676], [8.874, 3.632, 6.596], [10.361, 4.846, 8.771], [6.659, 0.973, 14.093], [3.841, 4.795, 6.074], [1.033, 4.197, 7.857], [7.846, 0.888, 7.185], [7.238, 0.569, 10.29], [4.64, 9.758, 10.21], [4.77, 3.497, 5.675], [7.161, 5.435, 11.899], [7.677, 9.694, 11.109], [8.464, 4.75, 17.656], [8.081, 8.376, 7.17], [1.217, 0.791, 8.507], [8.644, 4.873, 12.083], [1.856, 8.238, 7.688], [8.485, 3.172, 17.155], [0.542, 10.449, 9.702], [8.982, 2.022, 6.889], [10.392, 9.069, 9.14], [6.024, 4.304, 11.886], [5.41, 8.334, 10.272], [6.955, 6.397, 13.231], [2.26, 1.358, 7.404], [3.602, 4.779, 7.673], [3.718, 9.927, 8.898], [9.303, 1.436, 11.782], [2.317, 4.683, 5.482], [7.802, 1.778, 11.227], [2.514, 0.157, 11.962], [7.567, 8.204, 8.729], [1.594, 2.268, 6.256], [10.159, 4.002, 5.644], [4.715, 6.122, 5.752], [6.066, 3.047, 6.558], [5.296, 10.405, 16.52], [5.626, 0.527, 10.235], [0.318, 7.854, 8.163], [0.245, 6.421, 8.937], [1.498, 9.972, 10.926], [8.157, 9.908, 6.629], [10.007, 0.943, 10.413], [4.162, 3.597, 8.616], [10.071, 2.72, 12.39], [8.071, 7.43, 13.952], [7.372, 3.883, 6.034], [3.384, 2.216, 8.217], [7.768, 0.681, 8.77], [3.17, 9.232, 7.521], [5.41, 7.195, 6.762], [4.042, 3.968, 10.164], [7.06, 6.329, 10.547], [8.332, 9.406, 12.573], [5.585, 6.609, 8.277], [2.811, 0.039, 6.628], [3.588, 3.791, 12.804], [9.612, 7.793, 7.043], [8.996, 4.578, 7.918], [4.389, 8.449, 6.83], [5.712, 3.369, 8.13], [9.163, 6.998, 18.703], [4.153, 0.054, 25.09], [0.559, 5.311, 15.349], [5.625, 0.056, 23.705], [5.305, 7.067, 21.34], [2.86, 8.812, 25.462], [8.145, 7.054, 23.51], [0.562, 0.113, 19.881], [6.274, 8.791, 21.98], [1.793, 1.774, 20.066], [8.149, 3.555, 23.511], [9.196, 5.658, 21.25], [4.153, 3.555, 25.092], [6.737, 5.308, 23.996], [4.096, 8.064, 17.879], [1.343, 3.465, 16.949], [5.62, 7.056, 23.702], [0.054, 1.805, 25.513], [0.054, 8.806, 25.515], [5.037, 10.334, 21.342], [8.863, 1.556, 21.243], [10.096, 10.415, 21.601], [3.33, 0.533, 20.405], [1.106, 5.218, 21.891], [2.9, 0.056, 23.504], [5.301, 8.804, 25.518], [6.23, 0.191, 19.886], [9.405, 3.555, 25.093], [0.196, 10.308, 15.331], [1.487, 5.31, 23.99], [0.84, 1.827, 21.945], [5.841, 1.933, 21.838], [0.805, 5.179, 17.91], [1.49, 1.807, 23.989], [0.369, 7.058, 23.7], [8.709, 6.922, 15.3], [6.74, 1.805, 23.998], [3.823, 5.616, 20.838], [1.184, 8.9, 21.933], [7.991, 5.657, 19.608], [9.801, 3.562, 21.53], [5.625, 3.556, 23.705], [6.115, 5.21, 21.972], [1.489, 8.808, 23.988], [0.374, 0.057, 23.699], [0.052, 5.307, 25.515], [5.298, 5.306, 25.518], [1.919, 2.951, 14.923], [4.712, 3.775, 21.618], [9.403, 7.056, 25.092], [8.151, 0.049, 23.512], [3.012, 3.295, 20.657], [3.268, 8.716, 14.864], [0.654, 7.907, 16.652], [10.478, 7.211, 21.507], [2.898, 3.558, 23.508], [9.408, 0.053, 25.091], [8.111, 5.308, 25.466], [8.114, 1.808, 25.467], [9.823, 6.288, 17.06], [2.858, 5.311, 25.461], [3.18, 4.411, 18.011], [8.109, 3.751, 20.372], [6.738, 8.806, 23.995], [2.893, 7.065, 23.506], [0.372, 3.558, 23.7], [2.861, 1.808, 25.461], [4.15, 7.057, 25.09], [5.302, 1.805, 25.518], [1.973, 5.064, 20.013], [1.252, 6.974, 19.963], [8.111, 8.805, 25.468], [7.223, 1.898, 20.105], [1.923, 2.042, 18.083], [5.13, 2.456, 16.934], [5.539, 7.776, 15.518], [4.165, 6.136, 11.761], [3.041, 5.99, 14.279], [6.705, 1.21, 15.767], [4.452, 8.849, 16.381], [4.324, 1.734, 14.451], [2.476, 9.877, 16.872], [6.424, 6.759, 19.8], [1.352, 6.059, 13.984], [1.048, 7.792, 13.987], [5.825, 5.09, 17.413], [7.829, 2.164, 18.227], [7.54, 2.917, 15.829], [4.06, 8.568, 20.808], [2.299, 9.008, 19.466], [1.391, 9.176, 15.626], [7.929, 0.17, 16.247], [0.761, 5.122, 12.473], [2.957, 2.244, 13.646], [0.488, 3.54, 19.956], [2.181, 0.33, 13.546], [4.734, 7.74, 13.201], [4.892, 3.816, 18.005], [10.006, 2.888, 16.734], [9.216, 8.702, 21.253], [9.11, 7.956, 12.738], [5.558, 3.384, 19.694]]}, "structure_after_r2SCAN": {"cell_angstrom": [10.5, 10.5, 31.0], "elements": "O Si Si Si O O O Si O O O Si Si O Si O Si Si Si O Si O O Si O O O Si Si O O O O O Si O O Si O O Si O O O O Si O O Si O O O O Si O Si O O O Si Si O O Si O O O O O O O O Hf O O Hf O O O O Hf O O Hf Hf O Hf O O O Hf O Hf O O O O O Hf O Hf O O O Hf O O Hf O O Hf Hf O O Hf O O O O Hf Hf O O O O Hf O Hf O O Hf O O O Hf O O O Hf O Hf O O Hf O O O O O Mo Mo O O O Mo O O O O O La Mo O O Mo O O La Mo O O O O", "tags": "11100011111001000110111001011001110001011000001100101011000001110010000121212211121221122211111221212111221211112122221122111122221211222222112111111111111111111111111111111", "positions_angstrom": [[2.69, 1.654, 11.663], [4.54, 4.581, 11.593], [6.414, 7.352, 9.467], [1.159, 3.825, 6.27], [6.919, 7.622, 6.286], [6.469, 1.469, 6.508], [10.318, 4.131, 10.186], [10.123, 4.301, 11.77], [9.189, 0.333, 12.835], [7.143, 9.008, 13.611], [3.845, 9.739, 11.676], [8.874, 3.632, 6.596], [10.361, 4.846, 8.771], [6.542, 1.28, 13.874], [3.841, 4.795, 6.074], [1.033, 4.197, 7.857], [7.846, 0.888, 7.185], [7.208, 0.657, 10.274], [4.633, 9.791, 10.22], [4.77, 3.497, 5.675], [7.219, 5.498, 11.893], [7.667, 9.786, 11.048], [8.546, 5.102, 17.291], [8.081, 8.376, 7.17], [1.217, 0.791, 8.507], [8.729, 5.014, 12.079], [1.856, 8.238, 7.688], [8.472, 3.522, 16.846], [0.531, 10.449, 9.696], [8.982, 2.022, 6.889], [10.392, 9.069, 9.14], [6.14, 4.312, 11.861], [5.425, 8.38, 10.26], [6.983, 6.474, 13.206], [2.26, 1.358, 7.404], [3.602, 4.779, 7.673], [3.718, 9.927, 8.898], [9.303, 1.534, 11.752], [2.317, 4.683, 5.482], [7.822, 1.885, 11.144], [2.428, 0.077, 11.954], [7.567, 8.204, 8.729], [1.594, 2.268, 6.256], [10.159, 4.002, 5.644], [4.715, 6.122, 5.752], [6.066, 3.047, 6.558], [5.382, 10.707, 16.355], [5.594, 0.586, 10.236], [0.318, 7.854, 8.163], [0.245, 6.421, 8.937], [1.496, 9.879, 10.862], [8.157, 9.908, 6.629], [10.054, 0.981, 10.429], [4.162, 3.597, 8.616], [10.08, 2.801, 12.378], [8.045, 7.584, 13.873], [7.372, 3.883, 6.034], [3.384, 2.216, 8.217], [7.768, 0.681, 8.77], [3.17, 9.232, 7.521], [5.41, 7.195, 6.762], [4.095, 3.95, 10.168], [7.088, 6.362, 10.526], [8.292, 9.528, 12.519], [5.585, 6.609, 8.277], [2.811, 0.039, 6.628], [3.739, 3.764, 12.765], [9.612, 7.793, 7.043], [8.996, 4.578, 7.918], [4.389, 8.449, 6.83], [5.712, 3.369, 8.13], [8.852, 7.446, 18.331], [3.584, 0.571, 24.716], [0.501, 5.588, 15.163], [5.057, 0.572, 23.331], [4.896, 7.584, 20.918], [2.292, 9.328, 25.088], [7.577, 7.57, 23.137], [0.129, 0.661, 19.481], [5.815, 9.302, 21.593], [1.359, 2.292, 19.774], [7.58, 4.071, 23.138], [8.668, 6.14, 20.762], [3.584, 4.071, 24.719], [6.169, 5.824, 23.623], [3.87, 8.544, 17.74], [1.299, 3.847, 16.619], [5.052, 7.572, 23.329], [-0.515, 2.321, 25.139], [-0.515, 9.322, 25.142], [4.569, 10.842, 21.007], [8.37, 2.072, 20.854], [9.633, 10.936, 21.202], [2.845, 1.031, 20.158], [0.528, 5.763, 21.548], [2.331, 0.572, 23.13], [4.732, 9.32, 25.144], [5.715, 0.691, 19.495], [8.836, 4.071, 24.719], [0.035, 10.604, 15.249], [0.918, 5.826, 23.617], [0.336, 2.318, 21.589], [5.41, 2.447, 21.454], [0.877, 5.538, 17.713], [0.922, 2.323, 23.616], [-0.2, 7.574, 23.326], [8.726, 7.185, 15.214], [6.172, 2.321, 23.624], [3.4, 6.136, 20.372], [0.635, 9.407, 21.541], [7.523, 6.11, 19.04], [9.231, 4.082, 21.13], [5.056, 4.072, 23.332], [5.616, 5.72, 21.582], [0.921, 9.324, 23.614], [-0.194, 0.573, 23.325], [-0.517, 5.823, 25.142], [4.73, 5.823, 25.145], [1.749, 3.092, 14.621], [4.278, 4.264, 21.217], [8.834, 7.572, 24.719], [7.582, 0.565, 23.138], [2.508, 3.852, 20.395], [3.368, 8.966, 14.736], [0.791, 8.229, 16.362], [9.878, 7.742, 21.112], [2.329, 4.074, 23.135], [8.839, 0.569, 24.718], [7.543, 5.824, 25.092], [7.545, 2.324, 25.094], [9.856, 6.724, 16.909], [2.289, 5.828, 25.088], [3.287, 4.818, 16.844], [7.507, 4.251, 19.939], [6.17, 9.322, 23.622], [2.325, 7.581, 23.133], [-0.196, 4.074, 23.326], [2.293, 2.324, 25.087], [3.581, 7.573, 24.717], [4.733, 2.321, 25.145], [1.488, 5.598, 19.814], [0.725, 7.5, 19.61], [7.543, 9.321, 25.095], [6.773, 2.344, 19.694], [1.97, 2.602, 17.863], [5.213, 2.816, 16.389], [5.563, 7.98, 15.563], [4.302, 6.148, 11.71], [3.046, 6.114, 14.126], [6.765, 1.549, 15.536], [4.475, 9.18, 16.26], [4.034, 1.527, 14.383], [2.413, 10.432, 16.539], [6.046, 7.301, 19.396], [1.365, 6.272, 13.804], [1.124, 7.988, 13.678], [5.992, 5.409, 17.304], [7.567, 2.585, 17.835], [7.663, 3.236, 15.427], [3.584, 9.07, 20.508], [1.856, 9.505, 19.151], [1.39, 9.624, 15.351], [7.986, 0.481, 15.963], [0.85, 5.199, 12.341], [2.868, 2.313, 13.489], [-0.02, 4.01, 19.626], [1.93, 0.23, 13.478], [4.725, 7.778, 13.262], [4.808, 4.162, 17.435], [9.998, 3.098, 16.594], [8.686, 9.266, 20.821], [9.081, 8.091, 12.662], [4.948, 3.678, 19.218]]}, "run_times": ["melt and quench of 2 cells with the learned potential PET-MAD, 64 runs (173 atoms): 2,351 to 5,609 s each on 4 vCPUs (AMD EPYC, Intel Xeon).", "r²SCAN relaxation, 127 runs (173 atoms): 161 to 933 s each on 16 vCPUs (AMD EPYC, Intel Xeon).", "HSE06 single point, 4 runs (173 atoms): 524 to 1,061 s each on 16 vCPUs (AMD EPYC, Intel Xeon)."]}